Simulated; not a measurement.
{"material": "amorphous SiO₂/largely crystalline HfO₂ with an oxide layer of 75% Ac and 25% Pb", "family": "dipole layers between amorphous silica and largely crystalline hafnia", "design": {"dopant": "Pb", "codopant": "Ac", "share": 75}, "added_cations_1e14_per_cm2": {"Ac": 5.44, "Pb": 1.81}, "method": "Learned potentials made this structure. NEP89 quenched the two films, and PET-MAD relaxed them, and then, with every mass set to 25 u, melted the middle of the stack at 5000 K, held it at 3200 K for 4.5 ps, cooled it to 1400 K in 9 ps and then to 100 K, and relaxed it. r²SCAN at 500 eV (PAW, Γ point, dipole correction) then relaxed it for up to 12 steps, towards 0.12 eV/Å. Atoms tagged 0 stayed where the potentials put them, and those tagged 2 moved as one body. The undoped stacks' and crystalline oxides' values were calculated beforehand in the DFT code, with the same PAW files. A threshold shift is the vacuum step of a blank, which is the same stack with a layer of HfO₂, less this stack's.", "check_against_measurements": "This method missed its check: for six elements, differences between mean shifts were 0.32 V off, where 0.25 was allowed and predicting no change gives 0.44. That supports a large change's direction, and not its size. The other quantities are unchecked. No measured shift was compared for Ac. No measured shift was compared for Pb.", "limits": "There is no silicon channel, gate metal or fixed charge, and the layer was put at the interface by hand. The potentials have no explicit long-range electrostatics. PET-MAD's energies favour large dipoles more than r²SCAN's do, so it probably exaggerates differences between layers. The slab's free faces can set its gap. The melt's height is fixed by an assumed volume for each oxide, which the added thickness mostly repeats.", "note": "This is one small glass. Its step scatters from glass to glass by 0.6 to 1.2 V, depending on the layer, so only the mean of many is a prediction. A state's shares are as the DFT code divides it among the atoms, and another division would give other shares.", "zero_of_the_shifts": "The blank only adds HfO₂ to HfO₂, which should shift nothing, yet its vacuum step lies 0.26 ± 0.05 V from that of the stack with no layer, for an unknown cause. So the zero of these shifts is unsure by about that much, and those from the blank were mostly more negative than the measured ones.", "threshold_shift_of_all_cells_V": {"mean": -0.815, "standard_error": 0.072, "cells": 127, "mean_from_the_stack_with_no_layer": -0.549}, "r2SCAN": {"vacuum_step_hafnia_less_silica_eV": -0.174, "slab_gap_eV": 3.931, "highest_filled_state_shares": {"O": 0.92, "Si": 0.0, "Hf": 0.03, "Ac": 0.02, "Pb": 0.04}, "lowest_empty_state_shares": {"O": 0.63, "Si": 0.2, "Hf": 0.02, "Ac": 0.08, "Pb": 0.07}, "threshold_shift_V": -1.418, "largest_force_left_eV_per_angstrom": 0.382, "dopants": {"Ac": {"effective_coordination_number": 5.74, "oxygen_bond_angstrom": 2.552, "share_of_its_oxygens_on_Si": 0.07, "share_of_its_oxygens_on_Hf": 0.85}, "Pb": {"effective_coordination_number": 3.05, "oxygen_bond_angstrom": 2.251, "share_of_its_oxygens_on_Si": 0.17, "share_of_its_oxygens_on_Hf": 0.67}}, "Si_O_Si_bridges": 47, "oxygens_on_one_Si": 2, "O_O_bonds": 0}, "structure_from_the_learned_potentials": {"cell_angstrom": [10.5, 10.5, 30.0], "elements": "O O O Si O O Si O O Si Si Si O O Si Si O Si O Si O Si Si Si O O Si O Si O O O Si Si O O Si O O Si O O Si O O O O O O O O O O Si O Si Si O O Si O O O O O O O O Si O O O O O O O Hf Hf Hf Hf Hf Hf O Hf O Hf O O O O Hf O Hf O O O Hf O O Hf O O O O O O Hf Hf O O O O Hf Hf O O O O O O O O O O Hf O O O O O Hf Hf Hf Hf O Hf O Hf O O O O O Hf Ac Pb O Ac O O Ac O Pb O Ac O O O O Ac O Ac O", "tags": "1001000010000011101111011111001000101000010000101111001100011000011101012112222121111112122211222211221111112121212121112122212122112222121212211111111111111111111", "positions_angstrom": [[1.365, 10.034, 12.869], [1.394, 6.51, 7.511], [8.62, 4.161, 5.254], [0.548, 6.109, 10.845], [8.257, 10.079, 8.794], [5.277, 7.773, 5.726], [3.845, 8.242, 6.294], [9.301, 0.424, 6.692], [5.047, 8.345, 10.241], [4.896, 7.31, 9.004], [1.675, 0.043, 8.88], [8.517, 4.153, 8.382], [9.757, 8.275, 7.425], [2.667, 0.768, 7.842], [8.472, 10.036, 10.423], [6.963, 2.188, 11.156], [5.631, 2.211, 12.109], [6.628, 7.547, 6.58], [4.452, 5.884, 9.688], [2.63, 10.473, 11.93], [4.032, 2.142, 10.002], [9.006, 7.601, 12.033], [4.367, 3.67, 6.297], [4.842, 8.215, 11.859], [9.841, 10.442, 11.28], [4.035, 1.043, 15.992], [8.62, 4.757, 11.261], [9.223, 8.757, 13.213], [2.022, 5.938, 6.129], [6.277, 7.185, 8.146], [8.331, 8.45, 10.812], [3.202, 4.806, 6.162], [3.911, 0.792, 6.832], [8.727, 9.536, 7.343], [6.512, 2.599, 9.649], [3.847, 7.892, 7.898], [10.187, 10.126, 12.868], [3.892, 2.138, 5.874], [4.679, 3.568, 7.886], [0.535, 7.675, 8.232], [0.061, 2.708, 6.423], [7.994, 3.324, 11.749], [7.195, 4.681, 5.924], [7.486, 8.92, 6.512], [1.434, 8.998, 8.476], [0.747, 5.16, 5.412], [3.56, 4.26, 16.336], [3.81, 9.864, 6.051], [0.022, 6.899, 9.547], [7.446, 0.633, 11.097], [6.194, 8.283, 12.682], [3.076, 1.526, 12.375], [7.202, 4.192, 7.462], [10.064, 4.243, 6.073], [10.252, 4.721, 11.186], [3.664, 5.609, 11.085], [5.148, 2.332, 8.814], [7.341, 6.294, 5.863], [0.371, 0.977, 8.678], [4.123, 2.522, 11.568], [2.218, 0.016, 10.391], [2.702, 7.331, 5.539], [9.688, 4.899, 7.525], [8.979, 2.593, 8.498], [5.714, 4.137, 5.446], [2.095, 5.774, 10.792], [3.854, 4.121, 11.738], [8.148, 4.936, 9.734], [9.943, 1.676, 7.547], [4.105, 6.764, 12.135], [5.21, 1.019, 7.828], [3.843, 9.463, 12.263], [10.036, 0.885, 24.746], [2.388, 9.453, 16.179], [10.15, 4.528, 21.107], [1.287, 3.278, 22.73], [3.039, 4.695, 23.212], [1.287, 2.033, 24.318], [8.292, 7.277, 24.321], [1.436, 3.136, 20.613], [6.539, 4.696, 23.211], [6.546, 0.485, 19.461], [3.077, 4.467, 21.097], [8.263, 3.227, 20.598], [10.038, 9.78, 21.046], [1.143, 8.382, 20.638], [10.226, 0.6, 17.194], [8.298, 8.527, 22.739], [8.745, 4.316, 18.99], [1.288, 5.806, 22.931], [10.04, 9.941, 23.224], [1.29, 8.527, 22.738], [10.138, 0.6, 19.334], [6.55, 9.635, 20.977], [10.043, 8.574, 24.701], [3.038, 8.576, 24.694], [8.288, 2.03, 24.316], [3.036, 3.328, 24.686], [10.039, 2.064, 20.692], [10.308, 5.629, 19.354], [10.037, 3.326, 24.691], [4.787, 0.557, 22.927], [6.613, 1.989, 20.774], [9.553, 6.418, 17.655], [4.203, 9.461, 18.72], [8.476, 9.655, 18.931], [4.801, 3.19, 20.606], [4.314, 9.694, 16.703], [4.79, 5.81, 22.923], [4.763, 1.486, 19.155], [6.536, 3.327, 24.682], [7.766, 1.887, 15.94], [3.036, 9.944, 23.22], [8.252, 0.211, 16.842], [3.043, 6.133, 24.74], [6.508, 4.455, 21.078], [8.29, 0.554, 22.932], [8.225, 1.618, 18.802], [1.322, 4.344, 18.902], [1.832, 6.884, 19.501], [3.038, 0.887, 24.742], [9.899, 7.247, 20.523], [1.286, 0.555, 22.933], [4.785, 3.283, 22.728], [6.538, 9.944, 23.22], [1.46, 1.626, 19.066], [6.54, 6.133, 24.739], [2.907, 9.5, 21.057], [8.294, 3.278, 22.73], [8.291, 5.806, 22.927], [8.26, 8.456, 20.584], [3.044, 5.362, 17.983], [4.786, 2.033, 24.312], [4.791, 7.28, 24.318], [10.039, 6.131, 24.744], [10.04, 4.693, 23.216], [4.503, 4.077, 18.829], [1.29, 7.278, 24.322], [1.779, 6.272, 16.618], [6.541, 8.575, 24.691], [1.16, 9.593, 19.028], [4.789, 8.532, 22.735], [6.536, 0.887, 24.74], [3.012, 0.423, 19.607], [0.441, 8.247, 16.878], [6.797, 9.676, 14.188], [8.478, 8.888, 16.085], [6.921, 6.924, 17.168], [8.243, 6.127, 12.113], [0.097, 7.168, 11.991], [9.146, 3.666, 16.659], [6.296, 0.095, 17.456], [2.137, 5.021, 14.805], [4.504, 6.702, 18.099], [1.543, 1.172, 15.375], [9.964, 0.583, 14.113], [7.064, 4.74, 16.397], [0.763, 3.4, 15.468], [5.523, 8.513, 15.694], [5.441, 2.867, 16.828], [3.086, 1.898, 20.994], [4.692, 7.486, 20.348], [6.998, 7.276, 19.653]]}, "structure_after_r2SCAN": {"cell_angstrom": [10.5, 10.5, 30.0], "elements": "O O O Si O O Si O O Si Si Si O O Si Si O Si O Si O Si Si Si O O Si O Si O O O Si Si O O Si O O Si O O Si O O O O O O O O O O Si O Si Si O O Si O O O O O O O O Si O O O O O O O Hf Hf Hf Hf Hf Hf O Hf O Hf O O O O Hf O Hf O O O Hf O O Hf O O O O O O Hf Hf O O O O Hf Hf O O O O O O O O O O Hf O O O O O Hf Hf Hf Hf O Hf O Hf O O O O O Hf Ac Pb O Ac O O Ac O Pb O Ac O O O O Ac O Ac O", "tags": "1001000010000011101111011111001000101000010000101111001100011000011101012112222121111112122211222211221111112121212121112122212122112222121212211111111111111111111", "positions_angstrom": [[1.227, 10.035, 12.818], [1.394, 6.51, 7.511], [8.62, 4.161, 5.254], [0.491, 6.21, 10.843], [8.257, 10.079, 8.794], [5.277, 7.773, 5.726], [3.845, 8.242, 6.294], [9.301, 0.424, 6.692], [5.065, 8.307, 10.264], [4.896, 7.31, 9.004], [1.675, 0.043, 8.88], [8.517, 4.153, 8.382], [9.757, 8.275, 7.425], [2.667, 0.768, 7.842], [8.369, 10.092, 10.441], [6.918, 2.284, 11.143], [5.573, 2.4, 12.054], [6.628, 7.547, 6.58], [4.407, 5.88, 9.648], [2.51, 10.466, 11.947], [4.024, 2.109, 9.96], [8.906, 7.707, 12.09], [4.367, 3.67, 6.297], [4.778, 8.186, 11.884], [9.722, 10.498, 11.28], [2.865, 2.053, 15.512], [8.612, 4.819, 11.29], [9.196, 8.822, 13.29], [2.022, 5.938, 6.129], [6.277, 7.185, 8.146], [8.166, 8.53, 10.893], [3.202, 4.806, 6.162], [3.911, 0.792, 6.832], [8.727, 9.536, 7.343], [6.508, 2.682, 9.617], [3.847, 7.892, 7.898], [10.092, 10.228, 12.873], [3.892, 2.138, 5.874], [4.679, 3.568, 7.886], [0.535, 7.675, 8.232], [0.061, 2.708, 6.423], [7.979, 3.381, 11.749], [7.195, 4.681, 5.924], [7.486, 8.92, 6.512], [1.434, 8.998, 8.476], [0.747, 5.16, 5.412], [1.978, 4.899, 16.205], [3.81, 9.864, 6.051], [-0.059, 6.902, 9.501], [7.332, 0.712, 11.051], [6.011, 8.452, 12.85], [3.075, 1.481, 12.318], [7.202, 4.192, 7.462], [10.064, 4.243, 6.073], [10.245, 4.812, 11.24], [3.597, 5.623, 11.045], [5.148, 2.332, 8.814], [7.341, 6.294, 5.863], [0.371, 0.977, 8.678], [4.031, 2.529, 11.521], [2.155, 0.036, 10.388], [2.702, 7.331, 5.539], [9.688, 4.899, 7.525], [8.979, 2.593, 8.498], [5.714, 4.137, 5.446], [2.053, 5.986, 10.761], [3.624, 4.103, 11.633], [8.183, 4.952, 9.735], [9.943, 1.676, 7.547], [4.166, 6.68, 12.125], [5.21, 1.019, 7.828], [3.658, 9.36, 12.178], [8.628, 1.674, 24.386], [1.199, 10.719, 16.584], [8.714, 5.348, 20.723], [-0.121, 4.067, 22.37], [1.632, 5.484, 22.852], [-0.121, 2.822, 23.958], [6.885, 8.066, 23.961], [0.016, 3.971, 20.226], [5.131, 5.485, 22.851], [5.023, 1.277, 19.144], [1.635, 5.256, 20.759], [6.84, 4.017, 20.185], [8.623, 10.585, 20.726], [-0.221, 9.158, 20.284], [8.871, 1.436, 16.929], [6.89, 9.316, 22.379], [7.316, 5.126, 18.545], [-0.119, 6.595, 22.571], [8.632, 10.73, 22.864], [-0.118, 9.316, 22.378], [8.731, 1.402, 19.041], [5.199, 10.452, 20.685], [8.635, 9.363, 24.341], [1.63, 9.365, 24.334], [6.88, 2.819, 23.956], [1.628, 4.117, 24.326], [8.658, 2.89, 20.357], [8.811, 6.436, 18.942], [8.629, 4.115, 24.332], [3.38, 1.346, 22.568], [5.149, 2.79, 20.425], [8.259, 7.304, 17.179], [3.235, 10.456, 18.542], [7.032, 10.481, 18.582], [3.37, 4.04, 20.239], [3.18, 10.805, 16.424], [3.382, 6.599, 22.563], [3.302, 2.456, 18.743], [5.128, 4.116, 24.322], [6.565, 2.898, 15.564], [1.628, 10.733, 22.86], [6.91, 1.282, 16.582], [1.635, 6.922, 24.38], [5.118, 5.258, 20.717], [6.882, 1.343, 22.572], [6.812, 2.428, 18.548], [-0.116, 5.225, 18.513], [0.65, 7.707, 19.222], [1.63, 1.676, 24.382], [8.532, 8.076, 20.086], [-0.122, 1.344, 22.573], [3.378, 4.072, 22.368], [5.13, 10.734, 22.86], [0.07, 2.474, 18.653], [5.132, 6.922, 24.379], [1.523, 10.312, 20.685], [6.886, 4.067, 22.37], [6.883, 6.596, 22.568], [6.881, 9.296, 20.223], [1.63, 6.328, 17.694], [3.379, 2.822, 23.952], [3.383, 8.069, 23.958], [8.631, 6.92, 24.384], [8.632, 5.482, 22.856], [3.151, 5.125, 18.582], [-0.118, 8.067, 23.962], [0.568, 7.28, 16.195], [5.133, 9.364, 24.332], [-0.275, 10.413, 18.759], [3.381, 9.321, 22.376], [5.128, 1.676, 24.38], [1.614, 1.206, 19.202], [-0.835, 9.304, 16.335], [5.728, 10.398, 13.884], [7.098, 9.966, 15.703], [5.522, 7.942, 16.825], [8.2, 6.189, 12.142], [-0.002, 7.321, 11.911], [7.783, 4.937, 15.999], [4.944, 1.199, 17.063], [1.001, 5.912, 14.479], [3.139, 7.654, 17.668], [0.396, 2.426, 15.657], [9.802, 0.731, 14.056], [5.588, 5.788, 15.907], [-0.62, 4.499, 14.91], [4.163, 9.525, 15.309], [4.159, 3.873, 16.57], [1.639, 2.677, 20.607], [3.351, 8.287, 20.015], [5.658, 8.07, 19.313]]}, "run_times": ["melt and quench of 2 cells with the learned potential PET-MAD, 64 runs (163 atoms): 2,033 to 6,212 s each on 4 vCPUs (AMD EPYC, Intel Xeon).", "r²SCAN relaxation, 128 runs (163 atoms): 341 to 1,994 s each on 16 vCPUs (AMD EPYC, Intel Xeon).", "HSE06 single point, 4 runs (163 atoms): 802 to 1,280 s each on 16 vCPUs (AMD EPYC, Intel Xeon)."]}